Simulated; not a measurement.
{"formula": "Mg2Ag3In", "space_group": "C2/c", "property": "plasma frequency and Fermi velocity", "method": {"name": "r²SCAN", "program": "The DFT code and BoltzTraP2 26.3.1", "known_error": "In our tests on 28 metals, its plasma frequencies missed the measured ones by 13% in the median and were mostly too high, most of all in the magnets Fe and FeSn, at 1.7 and 2.6 times the measured."}, "notes": ["BoltzTraP2 interpolated the bands from 5546 irreducible k-points. The sums over the Fermi surface are at 300 K, without spin–orbit coupling. The plasma frequency is Drude's, unscreened. All electrons are taken to have one mean free path λ, which isn't calculated. Correlations that make electrons heavier are left out."], "caution": "The crystal's structure or ground state is in some doubt; see the notes after the results.", "values": {"plasma_frequency_eV": 5.63, "rms_fermi_velocity_1e5_m_per_s": 9.64, "resistivity_times_mean_free_path_1e-16_ohm_m2": 16.2, "lowest_plasma_frequency_eV": 5.14, "highest_plasma_frequency_eV": 5.93, "resistivity_times_mean_free_path_along_best_axis_1e-16_ohm_m2": 15.3, "resistivity_times_mean_free_path_along_worst_axis_1e-16_ohm_m2": 18.1}, "structure": {"cell": {"a": 14.534, "b": 5.816, "c": 5.325, "beta": 93.92}, "sites": [["Mg", "8f", 0.1687, 0.1264, 0.0913], ["Ag", "4e", 0, 0.8826, 0.25], ["Ag", "8f", 0.1683, 0.3712, 0.5852], ["In", "4e", 0, 0.3741, 0.25]], "relaxed_in": "r²SCAN", "starting_structure": "a calculated one from the Alexandria database"}, "ground_state": {"method": "r²SCAN", "program": "dft", "energy_above_hull_meV_per_atom": 62, "magnetic_order": "none"}, "notes_on_the_results": {"notes": ["The plasma frequency is 5.93 eV along b, 5.78 at 20° from [101] and 5.14 at 30° from [10−1], with a root mean square of 5.63. On their own k-mesh, these sums have 0.24 states per eV and atom at the Fermi level.", "The resistivity times λ is 15.3 × 10⁻¹⁶ Ω m² along b, 15.4 at 18° from [101] and 18.1 at 31° from [10−1], with a harmonic mean of 16.2.", "The remaining notes are on the crystal's structure and ground state.", "Another structure of this formula, one built by analogy with a form of Y₃Mg₂In, in space group P-3m1, lies 62 meV per atom below the crystal."]}, "run_times": {"this_property": ["r²SCAN single point with band energies, 15 runs (12 atoms, 192 k-points): from 19 s (bands at 95 k-points) to 74 s (bands at 968 k-points) on 16 vCPUs, summing to 12 min.", "BoltzTraP2, band interpolation and Boltzmann transport, 4 runs (12 atoms, 6 bands): from 10 s (95 irreducible k-points) to 26 s (1,936 irreducible k-points) on 4 vCPUs (AMD EPYC), summing to 65 s.", "BoltzTraP2, band interpolation and Boltzmann transport (12 atoms, 7 bands, 5,546 irreducible k-points): 2.5 min on 32 vCPUs (AMD EPYC).", "Together these used 4.6 vCPU-hours."]}}